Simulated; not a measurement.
{"formula": "ScIn2Ga", "space_group": "P4/mmm", "property": "plasma frequency and Fermi velocity", "method": {"name": "r²SCAN", "program": "The DFT code and BoltzTraP2 26.3.1", "known_error": "In our tests on 28 metals, its plasma frequencies missed the measured ones by 13% in the median and were mostly too high, most of all in the magnets Fe and FeSn, at 1.7 and 2.6 times the measured."}, "notes": ["BoltzTraP2 interpolated the bands from 1452 irreducible k-points. The sums over the Fermi surface are at 300 K, without spin–orbit coupling. The plasma frequency is Drude's, unscreened. All electrons are taken to have one mean free path λ, which isn't calculated. Correlations that make electrons heavier are left out."], "values": {"plasma_frequency_eV": 6.18, "rms_fermi_velocity_1e5_m_per_s": 8.25, "resistivity_times_mean_free_path_1e-16_ohm_m2": 11.6, "lowest_plasma_frequency_eV": 5.68, "highest_plasma_frequency_eV": 6.41, "resistivity_times_mean_free_path_along_best_axis_1e-16_ohm_m2": 10.9, "resistivity_times_mean_free_path_along_worst_axis_1e-16_ohm_m2": 13.2}, "structure": {"cell": {"a": 4.321, "c": 4.462}, "sites": [["Sc", "1a", 0, 0, 0], ["In", "2e", 0, 0.5, 0.5], ["Ga", "1c", 0.5, 0.5, 0]], "relaxed_in": "r²SCAN", "starting_structure": "a calculated one from the Alexandria database"}, "ground_state": {"method": "r²SCAN", "program": "dft", "energy_above_hull_meV_per_atom": 39, "magnetic_order": "none"}, "notes_on_the_results": {"notes": ["The plasma frequency is 6.41 eV in the ab plane and 5.68 along c, with a root mean square of 6.18. On their own k-mesh, these sums have 0.45 states per eV and atom at the Fermi level.", "The resistivity times λ is 10.9 × 10⁻¹⁶ Ω m² in the ab plane and 13.2 along c, with a harmonic mean of 11.6."]}, "run_times": {"this_property": ["r²SCAN single point with band energies, 6 runs (4 atoms, 588 k-points): from 9 s (bands at 100 k-points) to 13 s (bands at 320 k-points) on 4 vCPUs (AMD EPYC), summing to 69 s.", "r²SCAN single point with band energies (4 atoms, 588 k-points, bands at 1,452 k-points): 10 s on 16 vCPUs (AMD EPYC).", "BoltzTraP2, band interpolation and Boltzmann transport, 4 runs (4 atoms, 3 bands): from 8 s (231 irreducible k-points) to 27 s (1,452 irreducible k-points) on 4 vCPUs (AMD EPYC), summing to 54 s.", "Together these used 11 vCPU-minutes."]}}